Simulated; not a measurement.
{"formula": "Sr3BiN", "space_group": "Pm-3m", "property": "self-trapping of a carrier as a small polaron", "of": {"carrier": "electron"}, "method": {"name": "r²SCAN+rVV10 supercell at one k-point, searched from several distortions in PBEsol, with the carrier's self-interaction avoided by taking its energy from an orbital of the distorted, neutral cell and its forces from a run with a twentieth of it", "program": "VASP 6.6.1, with our DFT code for the permittivities", "known_error": "In 34 cases in oxides and halides, of which only three were free holes, it agreed with measurement on whether a carrier traps itself."}, "notes": ["A starting distortion around a single atom was calculated for Sr, and for no other element.", "The values leave out spin–orbit coupling.", "The remaining notes are on the crystal's structure and ground state.", "The ground state's two gaps alone don't show whether spin–orbit coupling has inverted the bands.", "Without spin–orbit coupling, the gap in r²SCAN+rVV10 of a compound of Pb, Bi or Po can be far wider than the real one, as it is in PbTe and Bi₂Te₃.", "With spin–orbit coupling a gap in r²SCAN+rVV10 is usually too narrow, unless the bands are inverted, so it needn't be nearer the real one than the gap without."], "caution": "The crystal's structure or ground state is in some doubt; see the notes after the results.", "structure": {"cell": {"a": 5.199}, "sites": [["Sr", "3c", 0, 0.5, 0.5], ["Bi", "1a", 0, 0, 0], ["N", "1b", 0.5, 0.5, 0.5]], "relaxed_in": "r²SCAN+rVV10", "starting_structure": "a calculated one from the Materials Project"}, "values": {"trapping_energy_eV": 0.0}, "ground_state": {"method": "r²SCAN+rVV10", "program": "our DFT code", "energy_above_hull_meV_per_atom": 0, "magnetic_order": "none"}, "notes_on_the_results": {"notes": ["The supercell has 50 atoms, and its images lie 11.6 Å apart. In that cell, at one mean-value k-point, away from Γ, VASP relaxed two starting distortions with PBEsol, in which none bound the electron, and then the likeliest of them with r²SCAN+rVV10. In r²SCAN+rVV10, at that k-point, the undistorted cell's lowest empty orbital is 78% on Sr and 22% on Bi, counting only what lies within spheres about the atoms, which would miss much of it if it is s-like.", "No self-trapped electron was found. From the likeliest starting structure it spread too far to count as localised in both functionals, even when the forces that it exerts on the atoms were artificially increased. So the trapping energy is given as 0. A large polaron, wider than the cell, isn't ruled out.", "The remaining notes are on the crystal's structure and ground state.", "Learned potentials relaxed some other structures of this formula and put them higher, and DFT didn't calculate them, so one may still be lower."]}, "run_times": {"this_property": ["Our DFT code, r²SCAN single point, 2 runs (5 atoms): 5 s (54 k-points) and 6 s (256 k-points) on 4 vCPUs (AMD EPYC).", "Our DFT code, r²SCAN single point with band energies, 2 runs (5 atoms, 256 k-points): 5 s (bands at 2 k-points) and 10 s (bands at 44 k-points) on 4 vCPUs (AMD EPYC).", "Our DFT code, r²SCAN DFPT Γ-point phonons, permittivity and Born charges with their ground state (5 atoms, 256 k-points, 2,048-point k-mesh for the density and further k-points of its own for the field's response): 26 s on 16 vCPUs (AMD EPYC)."]}}